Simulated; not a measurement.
{"formula": "IrAsP", "space_group": "P2_1/c", "property": "dielectric response", "method": {"name": "r²SCAN perturbation theory, at 0 K", "program": "dft"}, "notes": ["In our tests on crystals that have gaps under 1.5 eV and no Pb or Bi, the electronic permittivity was up to 40% off.", "The indices and the reflectance, at normal incidence, hold well below the gap and above the vibrations, and the polarisability is by Clausius and Mossotti's relation. A single permittivity is a mean over directions, and the single index and the reflectance follow from the mean electronic permittivity. The principal indices are listed lowest first, and the birefringence is their spread.", "Tensors have x along a and y in the plane of a and b, and a Born tensor is that of the atom at its site's listed position, with a row for each direction of the field.", "The listed frequencies are harmonic, at Γ and transverse, with each degenerate set given once. Stability away from Γ wasn't calculated.", "The values leave out spin–orbit coupling."], "caution": "Some of these results are doubtful; see the notes after them.", "structure": {"cell": {"a": 5.946, "b": 5.946, "c": 6.011, "beta": 111.64}, "sites": [["Ir", "4e", 0.2178, 0.0091, 0.2059], ["As", "4e", 0.3425, 0.6208, 0.1338], ["P", "4e", 0.1586, 0.1286, 0.8184]], "relaxed_in": "r²SCAN", "starting_structure": "a calculated one, made by putting other elements into a structure from the Materials Project or the Crystallography Open Database and relaxing it with the learned potential PET-OMat"}, "values": {"static_permittivity": 22.1, "electronic_permittivity": 16.4, "ionic_permittivity": 5.63, "refractive_index": 4.05, "principal_refractive_indices": [3.924, 4.081, 4.147], "birefringence": 0.223, "reflectance_below_the_gap": 0.365, "electronic_polarisability_Å3_per_formula_unit": 9.87, "static_permittivity_tensor": [[21.4, 0, 0.9], [0, 22.1, 0], [0.9, 0, 22.7]], "electronic_permittivity_tensor": [[15.8, 0, 0.6], [0, 17.2, 0], [0.6, 0, 16.3]], "born_charges_e": [{"site": "Ir", "mean": -4.96, "tensor": [[-5.0, -0.44, -0.29], [-0.71, -4.55, 0.46], [0.03, 0.08, -5.33]]}, {"site": "As", "mean": 2.26, "tensor": [[2.1, 0.2, 0.43], [0.21, 2.05, -0.29], [-0.11, -0.03, 2.64]]}, {"site": "P", "mean": 2.7, "tensor": [[2.9, -0.27, -0.14], [-0.13, 2.5, 0.01], [0.08, -0.14, 2.68]]}], "infrared_active_frequencies_cm-1": [134, 150, 171, 207, 216, 229, 233, 241, 242, 343, 349, 393, 396, 448, 449], "permittivity_that_each_adds": [0.0, 0.16, 0.0, 0.38, 1.38, 0.08, 0.89, 0.64, 0.61, 0.04, 0.64, 0.23, 0.2, 0.27, 0.11], "other_optical_frequencies_cm-1": [122, 123, 139, 141, 192, 198, 212, 212, 224, 231, 247, 258, 325, 328, 383, 417, 439, 496], "highest_polar_longitudinal_frequency_cm-1": 462}, "ground_state": {"method": "r²SCAN", "program": "dft", "energy_above_hull_meV_per_atom": 0, "magnetic_order": "none"}, "notes_on_the_results": {"notes": ["The k-mesh may be coarse for the vibrations. It wasn't refined further, since a small error in their forces would change the static permittivity by under 4%.", "The least direct gap is only 1.36 eV in r²SCAN, whose gaps are usually too narrow, so the electronic permittivity and the figures that grow with it may be too large. In our tests r²SCAN's ε∞ was 7% above measurement in GaAs, but 29% in Cu₂O, whose band edge has d states.", "Of the 5.63 that the ions add to the mean permittivity, 1.38 comes from the vibration at 216 cm⁻¹ (kinetic energy 69% As and 27% Ir), 0.89 from that at 233 cm⁻¹ (82% As and 16% Ir) and 0.64 from that at 349 cm⁻¹ (89% P). The lowest vibration that adds 0.1 or more is at 150 cm⁻¹ (79% Ir and 16% As), and adds 0.16. The polar vibrations' mean frequency, weighted by what each adds and taken over inverse squares, is 243 cm⁻¹.", "The lowest optical vibration's kinetic energy is 67% Ir and 25% As, and the highest one's 96% P.", "The structure's symmetry forbids piezoelectricity.", "The remaining notes are on the crystal's structure and ground state.", "At its size, the gap in r²SCAN is typically 20 to 40% too narrow, by our tests, and can be under half the real one."], "on_the_method": {"known_error": "In our tests against measurements, in r²SCAN, electronic permittivities over 5, in transition metals' compounds, were typically 16% too high (12 crystals), and static ones from 20 to 40 were 16% off (20, mostly measured at room temperature)."}}, "run_times": {"this_property": ["r²SCAN DFPT Γ-point phonons, permittivity and Born charges with their ground state (12 atoms, 120 k-points, further k-points of its own for the field's response): 1.8 min on 16 vCPUs (Intel Xeon)."]}}